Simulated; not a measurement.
{"formula": "Li2CoRh2O6", "space_group": "C2/m", "property": "Bader charges", "method": {"name": "r²SCAN+U (U = 2.3 eV on Co), with Bader's analysis of the density", "program": "our DFT code", "known_error": "In our tests on over 100 crystals, our DFT code's and VASP's mean charges of an element differed by 0.01 e in the median, and by about 0.3 e at most, in perchlorates, where our DFT code's match a calculation with all the electrons."}, "notes": ["A Bader charge is not an oxidation state: in a salt it's usually smaller, and in an alloy it also counts how the atoms share the space.", "Our own script averages the atoms' charges, and gives any maximum of the density on a bond between two like atoms of a non-metal or metalloid to those atoms.", "The remaining notes are on the crystal's structure and ground state.", "r²SCAN+U can choose the wrong magnetic order, or give one to a crystal that really has none."], "caution": "The crystal's structure or ground state is in some doubt; see the notes after the results.", "values": {"mean_charges_e": {"Li": 0.91, "Co": 1.48, "Rh": 1.44, "O": -1.03}, "mean_basin_volumes_Å3": {"Li": 3.1, "Co": 7.2, "Rh": 11.3, "O": 11.9}}, "structure": {"cell": {"a": 5.207, "b": 8.558, "c": 5.079, "beta": 108.67}, "sites": [["Li", "4g", 0, 0.1659, 0], ["Co", "2c", 0, 0, 0.5], ["Rh", "4h", 0, 0.342, 0.5], ["O", "4i", 0.2266, 0, 0.2715], ["O", "8j", 0.2257, 0.1662, 0.7114]], "relaxed_in": "r²SCAN+U (U = 2.3 eV on Co)", "starting_structure": "a calculated one from the Alexandria database"}, "ground_state": {"method": "r²SCAN+U", "program": "our DFT code", "energy_above_hull_meV_per_atom": 49, "magnetic_order": "antiferromagnetic", "kind_of_order_is_decided_in_this_method": false}, "notes_on_the_results": {"notes": ["The remaining notes are on the crystal's structure and ground state.", "The magnetic order is undecided, since the lowest states are too close to rank with confidence.", "The gap depends on the order: in r²SCAN+U and on the same k-points, another state, with a net moment of 1.0 μB per formula unit, has a gap that is 0.09 eV narrower.", "The crystal has moments on Rh, which has no U, and in our tests on such compounds the gap in r²SCAN+U was typically a third of HSE06's.", "The ground state leaves out spin–orbit coupling, which is strong on Rh, and can change or remove the moments, and with them the order and any gap."]}, "run_times": {"this_property": ["Our DFT code, r²SCAN+U single point with Bader charges (22 atoms, 196 k-points, spin-polarised): 1.8 min on 16 vCPUs (Intel Xeon)."]}}